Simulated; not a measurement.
{"formula": "Zn2Sn2Sb3P", "space_group": "C2", "property": "phonon spectrum", "method": {"name": "harmonic phonons by finite displacements in r²SCAN+rVV10", "program": "The DFT code for the forces and phonopy 4.13 for the dynamical matrices, with our own scripts for the force constants, their interpolation and the sums", "known_error": "In our tests of r²SCAN on insulators without moments, the highest optical frequency at Γ, without any longitudinal shift, was typically 1.3% from the measured one (91 crystals) and the entropy at 298 K 1.2% (62), with nine in ten within about 6 and 4%, but one soft polar mode was 30% too low. Those tests had phonopy's usual interpolation, and not this one, which hasn't been tested against measurement. It's least sure for the softest sound waves, which it can make too stiff or too soft, and so for the displacements, above all in layers, chains or molecules."}, "notes": ["The force constants are from frozen waves at 6 distinct wavevectors, on a superlattice that is at least 12 Å across.", "The LO–TO splitting is from Born charges and ε∞ found by perturbation theory with r²SCAN.", "The optical frequencies at Γ are without the shift of the longitudinal modes.", "The sums over the modes are given whether or not the crystal survives to each temperature, and leave out anharmonicity and thermal expansion.", "An instability between the calculated wavevectors could be missed, as could a weak one to a uniform strain.", "The Debye temperature is that of a Debye spectrum with the same mean frequency, and can lie far from the usual one, which rests on the sound waves.", "Wavevectors q are in the reciprocal axes of the conventional cell.", "The values leave out spin–orbit coupling.", "The remaining notes are on the crystal's structure and ground state.", "The ground state's two gaps alone don't show whether spin–orbit coupling has inverted the bands.", "With spin–orbit coupling a gap in r²SCAN+rVV10 is usually too narrow, unless the bands are inverted, so it needn't be nearer the real one than the gap without."], "caution": "The crystal's structure or ground state is in some doubt; see the notes after the results.", "structure": {"cell": {"a": 13.663, "b": 6.126, "c": 6.108, "beta": 116.38}, "sites": [["Zn", "4c", 0.1148, 0, 0.8399], ["Sn", "4c", 0.1212, 0.4611, 0.3856], ["Sb", "2a", 0, 0.7525, 0], ["Sb", "4c", 0.2494, 0.7282, 0.7824], ["P", "2b", 0, 0.2131, 0.5]], "relaxed_in": "r²SCAN+rVV10", "starting_structure": "a calculated one from the Open Quantum Materials Database"}, "values": {"has_imaginary_modes": false, "highest_frequency_cm-1": 328, "optical_frequencies_at_gamma_cm-1": [52, 52, 74, 74, 77, 80, 152, 153, 155, 156, 166, 179, 182, 187, 191, 192, 195, 195, 307, 310, 321], "highest_longitudinal_frequency_at_gamma_cm-1": 328, "frequencies_at_zone_boundary_cm-1": {"q = (1/2, 1/2, 1/2)": [39, 40, 42, 44, 50, 56, 75, 76, 118, 130, 149, 158, 172, 174, 178, 179, 186, 192, 192, 195, 200, 308, 311, 324], "q = (1, 0, 0)": [43, 45, 48, 50, 52, 54, 60, 63, 96, 112, 165, 166, 170, 173, 180, 183, 184, 189, 190, 196, 209, 309, 310, 328], "q = (1, 0, 1/2)": [47, 54, 59, 60, 63, 68, 78, 82, 96, 117, 138, 144, 166, 171, 180, 181, 183, 187, 194, 194, 203, 313, 313, 321], "q = (1/2, 1/2, 0)": [48, 52, 58, 60, 63, 67, 78, 81, 97, 118, 141, 141, 164, 169, 179, 180, 183, 191, 193, 198, 200, 310, 315, 323], "q = (0, 0, 1/2)": [50, 50, 59, 59, 63, 68, 80, 80, 106, 112, 138, 142, 162, 168, 179, 182, 187, 194, 194, 195, 198, 311, 313, 324]}, "dispersion_cm-1": {"(ζ, 0, 0)": {"ζ = 0": [0, 0, 0, 52, 53, 74, 74, 77, 81, 152, 153, 155, 156, 166, 179, 183, 187, 191, 195, 195, 197, 309, 310, 327], "ζ = 1/4*": [16, 16, 27, 53, 53, 70, 72, 74, 78, 154, 155, 157, 158, 161, 180, 183, 187, 190, 194, 195, 199, 309, 310, 327], "ζ = 1/2*": [29, 30, 50, 52, 53, 63, 67, 68, 73, 143, 160, 161, 163, 165, 181, 183, 186, 190, 192, 195, 203, 309, 310, 327], "ζ = 3/4*": [39, 41, 50, 50, 55, 57, 63, 64, 81, 126, 164, 165, 168, 171, 181, 182, 185, 190, 191, 196, 207, 309, 310, 327], "ζ = 1": [43, 45, 48, 50, 52, 54, 60, 63, 96, 112, 165, 166, 170, 173, 180, 183, 184, 189, 190, 196, 209, 309, 310, 328]}, "(0, ζ, 0)": {"ζ = 0": [0, 0, 0, 52, 52, 74, 74, 77, 80, 152, 153, 155, 156, 166, 179, 182, 188, 191, 192, 195, 199, 307, 316, 321], "ζ = 1/4*": [30, 32, 49, 58, 60, 66, 68, 81, 84, 139, 144, 158, 163, 165, 175, 182, 184, 192, 193, 195, 200, 309, 316, 322], "ζ = 1/2*": [47, 50, 54, 55, 70, 72, 78, 78, 97, 124, 130, 153, 157, 172, 180, 180, 183, 190, 195, 196, 200, 310, 315, 322], "ζ = 3/4*": [49, 51, 53, 55, 58, 59, 68, 69, 101, 117, 143, 160, 164, 178, 180, 181, 185, 190, 193, 196, 204, 310, 312, 325], "ζ = 1": [43, 45, 48, 50, 52, 54, 60, 63, 96, 112, 165, 166, 170, 173, 180, 183, 184, 189, 190, 196, 209, 309, 310, 328]}, "(0, 0, ζ)": {"ζ = 0": [0, 0, 0, 52, 52, 74, 74, 77, 81, 152, 154, 155, 156, 167, 179, 183, 187, 191, 192, 195, 198, 309, 310, 327], "ζ = 1/8*": [16, 19, 29, 55, 56, 69, 72, 77, 82, 147, 150, 159, 160, 164, 179, 183, 186, 191, 193, 194, 198, 310, 311, 326], "ζ = 1/4*": [31, 36, 52, 60, 61, 66, 69, 77, 84, 139, 146, 153, 162, 167, 179, 183, 185, 192, 194, 194, 199, 310, 312, 325], "ζ = 3/8*": [42, 49, 56, 59, 66, 68, 74, 83, 88, 127, 140, 145, 163, 168, 179, 182, 186, 193, 194, 195, 198, 311, 312, 324], "ζ = 1/2": [50, 50, 59, 59, 63, 68, 80, 80, 106, 112, 138, 142, 162, 168, 179, 182, 187, 194, 194, 195, 198, 311, 313, 324]}}, "density_of_states": {"bin_width_cm-1": 20, "percent_of_modes": [0, 2, 18, 13, 3, 2, 5, 7, 12, 24, 2, 0, 0, 0, 0, 8, 4]}, "mean_frequency_cm-1": 150, "mean_frequency_by_element_cm-1": {"Zn": 143, "Sn": 129, "Sb": 124, "P": 281}, "debye_temperature_of_the_mean_frequency_K": 287, "widest_gap_cm-1": 98, "branch_groups": [{"branches": 21, "range_cm-1": [0, 209], "kinetic_energy_percent": {"Sb": 43, "Sn": 28, "Zn": 27}}, {"branches": 3, "range_cm-1": [307, 328], "kinetic_energy_percent": {"P": 84}}], "zero_point_energy_meV_per_atom": 27.8, "vibrational_free_energy_meV_per_atom": {"50 K": 27, "100 K": 21, "200 K": -2, "298 K": -37, "600 K": -186, "1000 K": -443}, "vibrational_entropy_J_per_K_mol_atoms": {"50 K": 6.1, "100 K": 15.3, "200 K": 29.1, "298 K": 38.3, "600 K": 55.2, "1000 K": 67.9}, "isochoric_heat_capacity_J_per_K_mol_atoms": {"50 K": 9.5, "100 K": 17.0, "200 K": 22.2, "298 K": 23.6, "600 K": 24.6, "1000 K": 24.8}, "isochoric_specific_heat_at_298_K_J_per_g_K": 0.247, "mean_on_site_force_constant_N_per_m": {"Zn": 96, "Sn": 149, "Sb": 137, "P": 156}, "rms_displacement_along_one_axis_at_298_K_Å": {"Zn": 0.119, "Sn": 0.104, "Sb": 0.104, "P": 0.101}, "rms_displacement_along_one_axis_at_0_K_Å": {"Zn": 0.049, "Sn": 0.04, "Sb": 0.04, "P": 0.051}, "rms_displacement_by_axis_at_298_K_Å": {"Zn": {"a": 0.12, "b": 0.119, "c": 0.12}, "Sn": {"a": 0.102, "b": 0.105, "c": 0.106}, "Sb": {"a": 0.105, "b": 0.104, "c": 0.103}, "P": {"a": 0.099, "b": 0.102, "c": 0.101}}}, "ground_state": {"method": "r²SCAN+rVV10", "program": "dft", "energy_above_hull_meV_per_atom": 21, "magnetic_order": "none"}, "notes_on_the_results": {"notes": ["For the interpolation, each force constant, apart from the dipoles' part, which is summed by Ewald's method, is shared among its pair's periodic images, with weights that fall as the seventh power of their distance, and the shares are then adjusted to meet Born and Huang's conditions of rotational invariance and zero stress. That leaves the modes at the superlattice's own wavevectors as they were calculated.", "The zone's boundary is listed only where a wave doubles the cell. The softest mode there has 54% of its kinetic energy on Sb, 32% on Sn and 13% on Zn.", "The dispersion's lines are in the reciprocal axes of the conventional cell, and run from Γ up to the wave that doubles the primitive cell. A point with * is interpolated, which is least sure for the lowest branches, and can make a real mode imaginary, or an imaginary one real. At ζ = 0 the longitudinal modes have their shift for that direction.", "The remaining notes are on the crystal's structure and ground state.", "In r²SCAN+rVV10, a gap as narrow as this crystal's is often half the real one, or less."]}, "run_times": {"this_property": ["r²SCAN+rVV10 single point, 114 runs: from 11 s (8 atoms, 256 k-points) to 56 s (16 atoms, 128 k-points) on 16 vCPUs (AMD EPYC), summing to 56 min.", "r²SCAN DFPT permittivity and Born charges with their ground state (8 atoms, 200 k-points, further k-points of its own for the field's response): 23 min on 4 vCPUs (Intel Xeon Platinum 8375C).", "phonopy, phonon spectrum and thermal properties from given force constants (8 atoms): 4 s on 4 vCPUs (AMD EPYC).", "phonopy, phonon spectrum and thermal properties from given force constants (8 atoms): 17 s on 1 vCPU (Intel Xeon).", "phonopy, phonon density of states from given force constants (8 atoms): 7 s on 1 vCPU (Intel Xeon).", "phonopy, phonon dispersion from given force constants (8 atoms): 1 s on 1 vCPU (Intel Xeon).", "Together these used 16 vCPU-hours."]}}